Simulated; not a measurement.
{"formula": "InTiTaO6", "space_group": "P-31c", "property": "refractive index and optical absorption", "method": {"name": "r²SCAN by independent particles, moved to HSE06's gap, without excitons, local fields, phonons or spin–orbit coupling", "program": "dft", "known_error": "In our tests on 54 crystals with direct gaps over 1.2 eV, it missed the refractive index measured below the gap by 3% on average, while Abbe numbers were about a quarter too high, and absorption near the edge was often only half the measured."}, "notes": ["The onsets share the error of HSE06's gap. In our tests on 35 oxides of early transition metals to which it gave over 4 eV, HSE06's gap was always wider than the measured one, mostly an edge of absorption, by 1.0 eV on average.", "Coordinates of k are in the reciprocal axes of the conventional cell.", "The remaining notes are on the crystal's structure and ground state.", "In a wide-gap oxide of Ti, V, Nb, Ta, Mo or W, the gap in r²SCAN is typically 0 to 15% below the measured edge of absorption, by our tests."], "values": {"refractive_index_at_long_wavelengths": 2.16, "electronic_permittivity": 4.69, "refractive_index_at_589_nm": 2.23, "refractive_index_at_589_nm_by_polarisation": {"across c": 2.28, "along c": 2.12}, "birefringence_at_long_wavelengths": 0.146, "birefringence_at_589_nm": 0.157, "abbe_number": 26, "onset_of_direct_absorption_at_1_per_μm_eV": 4.67, "onset_above_band_gap_eV": 0.44, "onset_of_direct_absorption_at_10_per_μm_eV": 4.91, "direct_absorption_at_589_nm_per_μm": 0, "efficiency_of_an_ideal_solar_cell_0.5_μm_thick_by_direct_absorption_percent": 0.0}, "structure": {"cell": {"a": 5.138, "c": 9.156}, "sites": [["In", "2b", 0, 0, 0], ["Ti", "2c", "1/3", "2/3", 0.25], ["Ta", "2d", "2/3", "1/3", 0.25], ["O", "12i", 0.0032, 0.3544, 0.135]], "relaxed_in": "r²SCAN", "starting_structure": "a calculated one from the Alexandria database"}, "ground_state": {"method": "r²SCAN", "program": "dft", "energy_above_hull_meV_per_atom": 41, "magnetic_order": "none"}, "notes_on_the_results": {"notes": ["Every transition is moved up by 1.13 eV, which makes the least direct gap 4.47 eV, as in HSE06. The band gap in HSE06 is 4.22 eV, and without phonons nothing is absorbed between the two.", "The transition across r²SCAN's least direct gap, at a point near k = (0.62, −0.25, 0.4), is forbidden or nearly so: its Kane energy 2|p|²/m is under 0.01 eV. The first transition at that point whose mean Kane energy is 1 eV or more lies 1.66 eV higher.", "The polarisations' onsets lie close together: their spread, from where one reaches 1 per μm to where all do, is 0.01 eV.", "Up to 11 eV, the mean ε₂, smoothed, has peaks of 6.1 at 5.5 eV, 5.5 at 7.0 eV and 6.0 at 8.4 eV."]}, "run_times": {"this_property": ["HSE06 single point with band energies (18 atoms, 32 k-points, bands at 3 k-points): 19 s on 16 vCPUs (AMD EPYC).", "r²SCAN single point with independent-particle optics, 2 runs (18 atoms, 75 k-points): 14 s (1 k-point for the optics, 47 empty bands) and 3.9 min (69 empty bands) on 4 vCPUs (AMD EPYC).", "Together these used 21 vCPU-minutes."]}}